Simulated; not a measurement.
{"formula": "Hf2Zr2N3", "space_group": "C2/m", "property": "optical response and colour of a metal", "method": {"name": "r²SCAN", "program": "dft", "known_error": "In our tests on 21 metals, its reflectance near 633 nm missed the measured one by 4 percentage points in the median, but by 19 to 28 in copper, TiN and AuAl₂, and in an earlier test by 38 in VN."}, "notes": ["The spectrum is that of independent particles, without local fields or spin–orbit coupling. The free electrons' damping isn't calculated, but taken as 0.1 eV. The transitions between bands are smeared by 0.1 eV, and their lifetimes, which would smooth peaks and dips, are left out.", "A reflectance is a flat surface's at normal incidence, and the colour is that of its mirror reflection in daylight. They and ε are means over polarisations. The film is free-standing and has that mean ε, and the sunlight is AM1.5G. The sphere is far smaller than the wavelength, and a value for a range is a mean over photon energy.", "The lowest plasmon is taken as the first energy at which ε₁ rises through zero with an ε₂ under 2, or under 5 if that zero is sharp. The strongest peak of energy loss can lie far higher. Over 8 eV ε₁ often grazes zero, so the plasmon can be many eV wide, and another zero could have counted. Its energy hasn't been tested against measurement."], "structure": {"cell": {"a": 10.787, "b": 3.247, "c": 5.536, "beta": 102.08}, "sites": [["Hf", "4i", 0.132, 0, 0.3644], ["Zr", "4i", 0.3755, 0, 0.1289], ["N", "2a", 0, 0, 0], ["N", "4i", 0.2506, 0, 0.7487]], "relaxed_in": "r²SCAN", "starting_structure": "a calculated one from the Alexandria database"}, "values": {"unscreened_plasma_energy_of_free_electrons_eV": 4.14, "least_unscreened_plasma_energy_over_polarisations_eV": 3.74, "polarisation_of_plasmon_and_onset": "in the direction in which the crystal conducts best", "lowest_plasmon_eV": 14.58, "interband_onset_eV": null, "reflectance_percent": {"450 nm": 53, "550 nm": 61, "633 nm": 60, "650 nm": 59}, "permittivity_at_633_nm": {"ε1": -3.7, "ε2": 24}, "interband_ε2": {"0.5 eV": 36, "0.75 eV": 43, "1 eV": 35, "1.25 eV": 31, "1.5 eV": 27, "2 eV": 24, "3 eV": 11, "5 eV": 4.6}, "plasmonic_quality_−ε1/ε2_at_633_nm": 0.15, "colour_CIELAB": {"L*": 82, "a*": -2, "b*": 6, "C*": 6}, "sunlight_absorbed_by_an_opaque_piece_percent": 40, "daylight_through_a_10_nm_film_percent": 23, "width_of_hyperbolic_range_eV": 0.0, "absorption_of_a_small_sphere_in_water_um2_per_um3": {"400 to 700 nm": 18, "700 to 1350 nm": 4.9}, "mean_interband_ε2_from_800_to_2500_nm": 35}, "ground_state": {"method": "r²SCAN", "program": "dft", "energy_above_hull_meV_per_atom": 31, "magnetic_order": "none"}, "notes_on_the_results": {"notes": ["The free electrons' plasma energy is 4.14 eV (4.7 along b, 3.9 at 23° from c and 3.7 at 35° from a). The plasmon is given for light polarised in the direction in which the crystal conducts best. That polarisation's ε₁ first rises through zero at 1.57 eV, but with an ε₂ of 22 that is too damped to count as a plasmon. The lowest zero that is sharp, or has little loss, is the plasmon at 14.58 eV.", "For light polarised in the direction in which the crystal conducts best, the ε₂ of the transitions between bands is already over 1 at 0.3 eV, the lowest energy that is looked at, so no onset is given. A clear window, in which it stays under 1 just above the plasmon, is looked for only where the plasmon lies under 5 eV.", "At 633 nm, depending on the polarisation, the reflectance runs from 58 to 62%, a contrast of 4 points.", "Between 0.5 and 5 eV, a small sphere of it in water absorbs with its most prominent peak at 3.88 eV, where its cross-section for each volume is 65 μm² per μm³ and ε is −2.6 + 5.4i for the polarisation that absorbs most. The sphere's plasmon needs ε₁ near −3.5 and a small ε₂.", "From 0.51 eV to 1.80 eV, ε₁ is negative for one polarisation and positive for another, and that is the widest of several such stretches. But to count as hyperbolic it has to be larger in size than ε₂ in both, and no such range is 0.05 eV wide. Within that stretch it comes nearest at 0.64 eV, where ε is −19 + 51i along b and 16 + 51i at 27° from c."]}, "run_times": {"this_property": ["r²SCAN single point with independent-particle optics (7 atoms, 640 k-points, 51 empty bands): 63 min on 4 vCPUs (AMD EPYC)."]}}